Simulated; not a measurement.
{"formula": "BaSrIrO4", "space_group": "I4mm", "property": "relaxed structure and formation energy", "method": {"name": "r²SCAN", "program": "Our DFT code, and our DFT code for spin–orbit coupling, in r²SCAN's locally collinear form", "known_error": "On oxides and halides in our tests, it missed measured formation enthalpies by 0.07 eV per atom and volumes by 1% on average. Its competing phases and elements may have used any of our builds. Put on one zero, their energies agreed within 0.13 meV per atom in nine of ten, but about one magnetic run in fifty ended in another state."}, "notes": ["A learned potential took the relaxation's first steps, and DFT finished it. No distortion of lower symmetry was looked for, except any that an order of spins or orbitals brings, so the crystal may be unstable against one.", "The values with spin–orbit coupling rest on a further run, with no atom moved and the spins started along c. All the others leave it out. In our tests on six compounds, our DFT code and VASP differed by 0.01 eV per atom on average in the coupling's effect on the formation energy.", "The hull is built from a list of measured and predicted phases of these elements, in the same method. Most of those were relaxed by a learned potential and then loosely by DFT, which in a few left the potential's cell as it was.", "In our tests the cohesive energies of 22 transition metals missed by 0.4 eV per atom on average, and a compound carries its elements' errors in proportion.", "The states at the Fermi level are averaged over about 0.1 eV.", "A label such as O1 counts that element's sites, in the structure's order.", "The formation energy is relative to bcc Ba, fcc Sr (ferromagnetic in r²SCAN, unlike the real metal; the moments lower that metal by about 8 meV per Sr atom), fcc Ir and O₂ molecules.", "Our list of phases has no other structure of this formula, so none was compared.", "Without a U, r²SCAN can turn an insulating oxide or halide with moments into a metal.", "The magnetic orders were compared without spin–orbit coupling, which is strong on Ir, and can change which is lowest.", "r²SCAN can give a metal moments that are too large, or that the real one lacks, and can choose the wrong order."], "caution": "Some of these results are doubtful; see the notes after them.", "structure": {"cell": {"a": 3.958, "c": 13.037}, "sites": [["Ba", "2a", 0, 0, 0], ["Sr", "2a", 0, 0, 0.2919], ["Ir", "2a", 0, 0, 0.6477], ["O", "2a", 0, 0, 0.4871], ["O", "2a", 0, 0, 0.8048], ["O", "4b", 0, 0.5, 0.1576]], "relaxed_in": "r²SCAN", "before_relaxation": {"source": "a calculated one from the Alexandria database", "space_group": "I4mm", "cell": {"a": 4.004, "c": 13.167}, "sites": [["Ba", "2a", 0, 0, 0], ["Sr", "2a", 0, 0, 0.2915], ["Ir", "2a", 0, 0, 0.6475], ["O", "2a", 0, 0, 0.487], ["O", "2a", 0, 0, 0.8052], ["O", "4b", 0, 0.5, 0.1588]]}}, "values": {"formation_energy_eV_per_atom": -2.142, "energy_above_hull_meV_per_atom": 59, "cohesive_energy_eV_per_atom": 5.33, "band_gap_eV": 0.0, "states_at_fermi_level_per_eV_per_atom": 0.31, "unenhanced_sommerfeld_coefficient_mJ_per_K2_per_mol_of_atoms": 0.74, "density_g_per_cm3": 7.82, "volume_Å3_per_atom": 14.59, "magnetic_order": "ferromagnetic", "kind_of_order_is_decided_in_this_method": false, "net_moment_μB_per_formula_unit": 0.96, "formation_energy_with_spin_orbit_eV_per_atom": -2.165, "band_gap_with_spin_orbit_eV": 0.0, "states_at_fermi_level_with_spin_orbit_per_eV_per_atom": 0.4, "dimensions_of_bonding": 3, "is_polar": true, "nearest_neighbours_Å": {"Ir–O": 1.98, "Ba–O": 2.54, "Sr–O": 2.54}, "neighbours": {"Ba": "9 O (1 at 2.54, 4 at 2.80 and 4 at 2.85 Å)", "Sr": "9 O (1 at 2.54, 4 at 2.64 and 4 at 2.80 Å)", "Ir": "6 O (4 at 1.98, 1 at 2.05 and 1 at 2.09 Å) [IrO₆ octahedron, angles 86 to 94°]", "O1": "1 Ir at 2.09 Å, 1 Sr at 2.54 Å and 4 Ba at 2.80 Å", "O2": "1 Ir at 2.05 Å, 1 Ba at 2.54 Å and 4 Sr at 2.80 Å", "O3": "2 Ir at 1.98 Å (173° apart), 2 Sr at 2.64 Å and 2 Ba at 2.85 Å"}, "shortest_distances_of_other_pairs_Å": {"Sr–Ir": 3.37, "Ba–Ir": 3.4, "Ba–Sr": 3.81, "Ba–Ba": 3.96, "Sr–Sr": 3.96, "Ir–Ir": 3.96}, "lowest_mixture_of_other_formulas": [{"formula": "Ba2SrIrO6", "space_group": "C2/m", "share_of_atoms": 0.714, "formation_energy_eV_per_atom": -2.312, "structure_is_from": "our own calculations"}, {"formula": "Sr7Ir4O15", "space_group": "P2_1", "share_of_atoms": 0.206, "formation_energy_eV_per_atom": -2.135, "structure_is_by_analogy": true}, {"formula": "Sr4IrO6", "space_group": "R-3c", "share_of_atoms": 0.044, "formation_energy_eV_per_atom": -2.502, "structure_is_from": "the Materials Project"}, {"formula": "Ir", "share_of_atoms": 0.036}], "energy_above_that_mixture_meV_per_atom": 59}, "notes_on_the_results": {"notes": ["Through its 9 O, Ba shares faces with 4 Ba, 1 Sr and 4 Ir, edges with 4 Sr, and corners with 4 Ba, 4 Sr and 1 Ir. Through its 9 O, Sr shares faces with 1 Ba, 4 Sr and 4 Ir, edges with 4 Ba, and corners with 4 Ba, 4 Sr and 1 Ir. Through its 6 O, Ir shares faces with 4 Ba and 4 Sr, and corners with 1 Ba, 1 Sr and 4 Ir (Ir–O–Ir 173°).", "The magnetic order is undecided, since the lowest states are too close to rank with confidence.", "Spin–orbit coupling takes its largest spin moment from 0.46 to 0.21 μB.", "The run with the coupling was started afresh, and also from larger moments. The starts ended within 0.1 meV per atom of each other, and the first is given.", "With spin–orbit coupling, Ir's spin density can point many ways within each atom, and r²SCAN has no unique form for that. The run with it takes the locally collinear form, which follows the spin's direction at each point. The gap and Ir's spin can depend strongly on that choice, and on the code. The projected form, which is our DFT code's default and takes only the spin along one axis, tends to give narrower gaps, and the multicollinear form wider ones. None is known to be the most accurate. We haven't tested this form's energies or densities of states against another code."]}, "run_times": {"relaxation_and_ground_state": ["The learned potential PET-MAD, first guess at the structure, which DFT may not use (7 atoms): 11 s on 4 vCPUs (AMD EPYC).", "Our DFT code, r²SCAN single point, 12 runs: from 8 s (7 atoms, 243 k-points, spin-polarised, light settings) to 31 s (7 atoms, 972 k-points, spin-polarised) on 4 vCPUs (AMD EPYC), summing to 3.1 min.", "Our DFT code, r²SCAN single point, 6 runs (spin-polarised): from 13 s (14 atoms, 144 k-points, light settings) to 91 s (28 atoms, 400 k-points) on 16 vCPUs (AMD EPYC), summing to 3.1 min.", "Our DFT code, r²SCAN relaxation, 4 runs (spin-polarised): from 22 s (7 atoms, 400 k-points, 5 steps) to 4.2 min (28 atoms, 400 k-points, 6 steps) on 16 vCPUs (AMD EPYC), summing to 6.3 min.", "Our DFT code, r²SCAN single point with band energies (7 atoms, 1,600 k-points, bands at 210 k-points, spin-polarised): 25 s on 16 vCPUs (AMD EPYC).", "Our DFT code, r²SCAN single point (7 atoms, 243 k-points, with the density of states on a finer mesh, spin-polarised): 33 s on 4 vCPUs (Intel Xeon).", "Our DFT code, r²SCAN+SOC single point, 2 runs (7 atoms, 243 k-points, with the density of states on a finer mesh): 1.8 to 3.9 min each on 4 vCPUs.", "Together these used 3.2 vCPU-hours."]}}